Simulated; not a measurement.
{"formula": "VSi2", "space_group": "P6_422", "property": "a calculation that gave no result", "of": {"calculation": "a core-hole calculation", "settings": {"element": "V", "functional": "hse06"}}, "method": {"name": "a core-hole calculation in HSE06, for the crystal as relaxed in r²SCAN", "program": "dft"}, "caution": "The crystal's structure or ground state is in some doubt; see the notes after the results.", "structure": {"cell": {"a": 4.53, "c": 6.325}, "sites": [["V", "3c", 0.5, 0, 0], ["Si", "6i", 0.1626, 0.3252, 0]], "relaxed_in": "r²SCAN", "starting_structure": "a measured one from the Crystallography Open Database"}, "ground_state": {"method": "r²SCAN", "program": "dft", "energy_above_hull_meV_per_atom": 0, "magnetic_order": "ferromagnetic", "kind_of_order_is_decided_in_this_method": false}, "notes_on_the_results": {"notes": ["The DFT code gave no binding energy, since with the hole the supercell's moments or occupations changed by more than it allows for a hole.", "The remaining notes are on the crystal's structure and ground state.", "The magnetic order is undecided, since the lowest states are too close to rank with confidence. DFT often gives a metal weak moments that the real one lacks, so this one's may not be real."]}, "run_times": {"this_calculation": ["HSE06 single point (9 atoms, 288 k-points, spin-polarised): 5.0 min on 16 vCPUs (AMD EPYC).", "HSE06 ΔSCF core-level binding energy from a ground state and a core-hole run, with its final state rejected (54 atoms, 48 k-points, spin-polarised): 3.6 h on 32 vCPUs (Intel Xeon).", "Together these used 117 vCPU-hours."]}}